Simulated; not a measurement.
{"formula": "V4CrMn5", "space_group": "P4/mmm", "property": "magnetic ordering temperature, exchange couplings and magnons", "method": {"name": "r²SCAN linear response, with a classical Monte Carlo", "program": "The DFT code and UppASD 6.0.2"}, "notes": ["The spins are turned slightly, with all the electrons free to relax, and the energy is mapped on E = −Σ J e·e over pairs of unit vectors, so a positive J favours parallel spins.", "The Curie–Weiss temperature is much rougher than an ordering temperature, and can have the wrong sign where couplings compete.", "A coupling's neighbours are the number of such pairs that an atom of its first site has, on average.", "An element's sites are numbered as they come in the structure.", "The remaining notes are on the crystal's structure and ground state.", "r²SCAN can give a metal moments that are too large, or that the real one lacks, and can choose the wrong order.", "r²SCAN's large moments on V or Mn made several metals' volumes over 5% too large in our tests."], "caution": "Some of these results are doubtful; see the notes after them.", "values": {"curie_temperature_K": 2860, "mean_field_temperature_K": 3770, "curie_weiss_temperature_K": -6360, "model_keeps_the_order": true, "magnon_bandwidth_meV": 902, "spin_wave_stiffness_meV_Å2": 15100, "exchange_stiffness_pJ_per_m": 69, "mean_spins_with_what_they_induce_μB": {"V1": 2.47, "V2": 2.45, "Cr": 3.19, "Mn1": 2.66, "Mn2": 3.19, "Mn3": 2.76}, "chief_couplings": [{"pair": "V1–Mn2", "distance_Å": 2.58, "neighbours": 4, "spins": "opposed", "J_meV": -145.5}, {"pair": "V2–Mn1", "distance_Å": 2.59, "neighbours": 4, "spins": "opposed", "J_meV": -156.4}, {"pair": "V2–Mn3", "distance_Å": 2.59, "neighbours": 4, "spins": "opposed", "J_meV": -153.9}, {"pair": "V1–Mn3", "distance_Å": 2.6, "neighbours": 4, "spins": "opposed", "J_meV": -151.7}, {"pair": "Cr–Mn2", "distance_Å": 2.63, "neighbours": 8, "spins": "opposed", "J_meV": -111.3}, {"pair": "Mn2–Mn3", "distance_Å": 2.99, "neighbours": 1, "spins": "parallel", "J_meV": -24.1}, {"pair": "V2–V2", "distance_Å": 2.99, "neighbours": 5, "spins": "parallel", "J_meV": -77.1}, {"pair": "V1–V1", "distance_Å": 2.99, "neighbours": 4, "spins": "parallel", "J_meV": -61.0}]}, "structure": {"cell": {"a": 2.994, "c": 15.082}, "sites": [["V", "2g", 0, 0, 0.2011], ["V", "2g", 0, 0, 0.4007], ["Cr", "1a", 0, 0, 0], ["Mn", "1d", 0.5, 0.5, 0.5], ["Mn", "2h", 0.5, 0.5, 0.1033], ["Mn", "2h", 0.5, 0.5, 0.3014]], "relaxed_in": "r²SCAN", "starting_structure": "a calculated one from the Open Quantum Materials Database"}, "ground_state": {"method": "r²SCAN", "program": "dft", "energy_above_hull_meV_per_atom": null, "magnetic_order": "ferrimagnetic"}, "notes_on_the_results": {"notes": ["Its ordering temperature is far above any that has been measured, so it is probably much too high.", "In this calculation it is a metal.", "All of one atom's couplings add up to: V1 +1030, V2 +967, Cr +1040, Mn1 +1000, Mn2 +831, Mn3 +999 meV. In such a sum each counts as positive where it favours this order. The model fades them out between 12 and 24 Å, and each sum is of the faded ones, though the chief couplings are given whole. In the model, parallel spins lie 1330 meV per spin above this order, with the structure held.", "In the model this order is stable against every small turn, so no spiral, canting or other order lies lower.", "Couplings that oppose this order cancel 34% of those that favour it. The Monte Carlo's figure is sensitive to errors in that share. In a ferrimagnet the Curie–Weiss temperature describes only the susceptibility far above the transition, and says little about the transition itself.", "The magnons are from linear spin-wave theory without anisotropy. The higher magnons would be broadened by the electrons' spin flips.", "The response is on a k-mesh of 648 points, with a smearing of 0.1 eV.", "A metal's distant couplings converge slowly. In our test on 142 metals of up to 16 atoms, by the force theorem, a k-mesh 1.5 times as fine, with the couplings faded out by 36 Å, changed the mean-field temperature by a median 1%. It changed those stiffnesses and magnon speeds that we would give as values by a median 3%, and one in ten by over 14%, and it reversed the order's stability against small turns in 9 of the metals.", "The remaining notes are on the crystal's structure and ground state.", "The energy above the hull isn't given, since it didn't pass our checks."]}, "run_times": {"this_property": ["r²SCAN single point (10 atoms, 128 k-points, spin-polarised, light settings): 12 s on 4 vCPUs (AMD EPYC).", "r²SCAN single point with exchange couplings (10 atoms, 648 k-points, spin-polarised): 11 min on 8 vCPUs (Intel Xeon).", "UppASD, classical Heisenberg Monte Carlo temperature scan with the model's ground state and spin waves (10 spins and 21,410 couplings per cell, supercells of some thousands of spins): 26 min on 4 vCPUs (AMD EPYC).", "Together these used 3.2 vCPU-hours."]}}